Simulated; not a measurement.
{"formula": "GaN", "space_group": "P6_3mc", "property": "doping limits", "method": {"name": "r²SCAN supercells of the charged native defects, at one k-point, corrected for their size, and set against HSE06's band edges, with the energies of some that come near setting a limit from a larger supercell of 140 atoms", "program": "VASP 6.6.1, with our DFT code for the band edges and the permittivity, and pydefect 0.10.1 for the correction", "known_error": "Where two crystals' limits differed by 0.75 eV or more, the one with the lower value had reached the higher measured carrier density in 26 of 26 p-type pairs, mostly against three oxides, and 36 of 47 n-type ones, and in wide gaps the limits can be too hopeful by 0.7 eV or more."}, "notes": ["The limits are from vacancies of Ga and N; interstitial Ga and N; the antisites N on Ga and Ga on N. Net charges are in brackets, with any spin. With its electrons paired, each is taken at its usual charges, or, if it has none, at growing charges of both signs, up to one that is too great for it, and beyond 4 only as far as its ions' full charges lead. Unpaired electrons are tried where one of those states has a level for them. A listed state needn't be the defect's stable one anywhere in the gap, and at a high charge may include carriers that the host traps beside it. The supercell has 72 atoms, and its images lie 9.5 Å apart. There, at one mean-value k-point, away from Γ, VASP relaxed 73 defect structures with PBEsol, and then, with r²SCAN, each defect's best at each charge that it held. A relaxation stops, often at its first step in the second functional, once it is predicted to gain under 4 meV more in the first or 8 meV in the second, and that gain is counted. One that runs out of steps may have up to 50 meV left. The size correction (after Kumagai and Oba) uses a static permittivity of 9.6 to 10.6 by axis.", "A limit is the Fermi level at which the first of these native defects costs nothing, and says nothing of whether a dopant dissolves or is shallow.", "The remaining notes are on the crystal's structure and ground state.", "The gap in r²SCAN is typically 20 to 30% too narrow, by our tests."], "structure": {"cell": {"a": 3.183, "c": 5.183}, "sites": [["Ga", "2b", "1/3", "2/3", 0], ["N", "2b", "1/3", "2/3", 0.3768]], "relaxed_in": "r²SCAN", "starting_structure": "a calculated one from the Materials Project"}, "values": {"host_band_gap_eV": 3.2, "p_type_limit_above_valence_band_eV": 0.14, "n_type_limit_below_conduction_band_eV": -1.2, "growth_for_these_limits": "the best for each doping"}, "ground_state": {"method": "r²SCAN", "program": "our DFT code", "energy_above_hull_meV_per_atom": 0, "magnetic_order": "none"}, "notes_on_the_results": {"notes": ["Aligned by the mean electrostatic potential, HSE06's valence-band top lies 0.56 eV below r²SCAN's, and its conduction-band bottom 0.30 eV above r²SCAN's, whose gap is 2.34 eV with the supercell's settings. The chemical potentials are bounded by the crystal's competing phases, calculated in our DFT code with r²SCAN at 0 K, and by N₂ at 1000 K and 1 bar, with free energies from CODATA and the NIST-JANAF tables. Any lower form of its own formula is ignored.", "With r²SCAN, VASP also relaxed the defects that come within 0.2 eV of setting a limit in a larger supercell, of 140 atoms whose images lie 12.2 Å apart, and corrected them likewise. That changed their energies by −0.22 eV for the N vacancy (3+), +0.03 eV for the N vacancy (2+, spin 1/2) and −0.25 eV for the Ga vacancy (3−). The results include those changes, while the structures and the other defects' energies are the first cell's. The first cell alone gave a p-type limit of 0.07 eV and an n-type limit of −1.29 eV. In our tests, doubling the cell once more moved such defects' pinning levels by 0.03 eV on average, either way, and by 0.16 at most.", "p-type limit: 0.14 eV, counted from the valence-band top into the gap. With the Fermi level there, the N vacancy (3+) costs nothing. This is in the growth that favours p-type doping most, with chemical potentials, counted from the elements at 0 K, of −0.28 eV for Ga and −1.03 eV for N, in equilibrium with N₂ gas at 1000 K and 1 bar.", "In that growth, with the Fermi level at the valence-band top, the formation energies, in the order in which the donors would pin it, are −0.43 eV for the N vacancy (3+), −0.03 eV for the N vacancy (2+, spin 1/2), 0.18 eV for the N vacancy (+), 1.37 eV for Ga on N (4+), 1.74 eV for interstitial Ga (3+), 2.30 eV for Ga on N (3+, spin 1/2), 3.81 eV for interstitial N (3+), 3.51 eV for interstitial Ga (2+, spin 1/2), 3.53 eV for interstitial N (2+, spin 1/2), 3.55 eV for Ga on N (2+), 6.83 eV for N on Ga (2+), 3.85 eV for interstitial N (+, spin 1), 4.65 eV for Ga on N (+, spin 3/2), 5.79 eV for interstitial Ga (+) and 7.21 eV for N on Ga (+, spin 1/2). Where a defect costs more at a greater charge, by these energies it never takes that charge with the Fermi level in the gap. Around the N vacancy (3+), its 4 nearest Ga (at first 1.95 Å away) move about 0.4 Å outwards.", "n-type limit: −1.20 eV, counted from the conduction-band bottom into the gap, and so inside the band. Only with the Fermi level there would the Ga vacancy (3−) cost nothing. This is in the growth that favours n-type doping most, with chemical potentials, counted from the elements at 0 K, of 0.00 eV for Ga and −1.31 eV for N, in equilibrium with elemental Ga.", "In that growth, with the Fermi level at the conduction-band bottom, the formation energies, in the order in which the acceptors would pin it, are 3.61 eV for the Ga vacancy (3−), 5.00 eV for the N vacancy (3−), 4.09 eV for the N vacancy (2−, spin 1/2), 4.39 eV for the Ga vacancy (2−, spin 1/2), 10.42 eV for N on Ga (4−), 8.43 eV for interstitial N (3−), 2.83 eV for the N vacancy (−), 8.88 eV for N on Ga (3−, spin 1/2), 6.03 eV for Ga on N (2−), 7.93 eV for interstitial N (2−, spin 1/2), 9.10 eV for N on Ga (2−), 5.50 eV for interstitial N (−), 5.66 eV for Ga on N (−, spin 1/2) and 8.65 eV for N on Ga (−, spin 1/2). Where a defect costs more at a greater charge, by these energies it never takes that charge with the Fermi level in the gap. Around the Ga vacancy (3−), its 4 nearest N (at first 1.95 Å away) move about 0.15 Å outwards.", "HSE06 often falls short in a gap this wide. DD-RSH-CAM, a hybrid whose exact exchange follows the crystal's screening in r²SCAN, puts the band edges 3.6 eV apart, by our DFT code and without spin–orbit coupling. With its edges in place of HSE06's, the same defects would give a p-type limit of 0.53 eV and an n-type limit of −1.16 eV. In our tests on four oxides and nitrides, published n-type limits lay within about 0.2 eV of DD-RSH-CAM's, and three p-type ones between the two hybrids'.", "N on Ga (4+), N on Ga (3+), Ga on N (6+) and Ga on N (5+) are left out, since each doesn't hold that charge here, and takes electrons from the valence band or from distant atoms. N on Ga (6−), N on Ga (5−), Ga on N (4−) and Ga on N (3−) are left out, since each doesn't hold that charge here, and gives electrons to the conduction band or to distant atoms. Whether a defect holds a charge was tested only in PBEsol or r²SCAN, so a state that is left out might be held with the Fermi level between r²SCAN's band edge and HSE06's. Both limits lie beyond r²SCAN's own band edges, so such a state could pin the Fermi level sooner. A hole or an electron in a wide orbital that is made of a band's own states is taken to move with that band's edge from r²SCAN to HSE06. The formation energies above include that change, which is 0.30 eV for the N vacancy (2−, spin 1/2). Far inside a band, a charge state that wasn't calculated can form first. So may one that the defect doesn't hold at the band's edge. Such a limit can therefore be too hopeful, by up to about 1 eV."]}, "run_times": {"this_property": ["Our DFT code, r²SCAN single point (4 atoms, 245 k-points): 5 s on 4 vCPUs (AMD EPYC).", "Our DFT code, HSE06 single point (4 atoms, 245 k-points): 9 s on 16 vCPUs (AMD EPYC).", "Our DFT code, r²SCAN single point with band energies (4 atoms, 486 k-points, bands at 4 k-points): 3 s on 4 vCPUs (AMD EPYC).", "Our DFT code, r²SCAN DFPT Γ-point phonons, permittivity and Born charges with their ground state (4 atoms, 486 k-points, 486-point k-mesh for the density and further k-points of its own for the field's response): 17 s on 4 vCPUs (AMD EPYC).", "pydefect, finite-size charge corrections, 107 runs: 1 to 3 s each on 4 vCPUs, summing to 3.7 min.", "Our DFT code, r²SCAN DFPT permittivity and Born charges with their ground state (4 atoms, 486 k-points, 486-point k-mesh for the density and further k-points of its own for the field's response): 12 s on 4 vCPUs (Intel Xeon).", "Our DFT code, RPA@r²SCAN dielectric matrix at one q-point with its ground state (4 atoms, 18 k-points, 408 empty bands, 150 eV screening cutoff): 4 s on 4 vCPUs (AMD EPYC).", "Our DFT code, DD-RSH-CAM single point (4 atoms, 245 k-points): 9 s on 16 vCPUs (AMD EPYC).", "Its runs, timed or not, include those on the perfect crystal, and any on an element, but not those behind its hull of competing phases."]}}